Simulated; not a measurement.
{"formula": "CuInZrS3", "space_group": "Cmcm", "property": "Seebeck coefficient against doping and temperature", "of": {"carriers": "electrons"}, "method": {"name": "Boltzmann equation at a constant relaxation time, on HSE06's bands with spin–orbit coupling, as our own script fitted them to its levels and r²SCAN's", "program": "The DFT code and BoltzTraP2 26.3.1", "known_error": "In our tests on 16 doped crystals with gaps under 1 eV in r²SCAN, it missed 66 measured coefficients by 20 μV/K in the median, and nine in ten by under 70. Our checks add no k-points between the lines that a note describes, so a value can occasionally be off by several times what they show, above all where many bands cross near an edge, as in a supercell."}, "notes": ["Each mass is that of one parabolic band with as many electrons and the same conductivity or Seebeck coefficient. Those are of the electrons alone, and count the undoped crystal's own among them.", "While one sign of carrier conducts, the coefficient depends on how the relaxation time changes with energy, and not on its length. The second set of values has scattering in proportion to the density of states, which in doped crystals missed measurements by more, nearly always falling short, and sometimes had the wrong sign.", "The highest power factor is sought among the dopings of 10¹⁷ to 10²¹ per cm³ that give the coefficient the carriers' own sign, and leave the Fermi level within 0.5 eV of the gap.", "Doping only moves the Fermi level in the static crystal's bands, which is crude at 10²¹ per cm³. Phonon drag and polarons are left out, and whether the crystal can be so doped or so heated isn't calculated.", "The remaining notes are on the crystal's structure and ground state.", "r²SCAN puts Cu's and Ag's filled d levels too high, so such a compound's gap is typically 0.6 to 1.1 eV too narrow, and can close."], "caution": "Some of these results are doubtful; see the notes after them.", "values": {"net_doping_per_cm3": [1e+18, 1e+19, 1e+20, 1e+21], "seebeck_coefficient_microvolt_per_K": {"300 K": [-583, -388, -211, -55], "600 K": [-679, -481, -285, -102], "900 K": [-674, -524, -327, -138]}, "seebeck_coefficient_with_scattering_by_density_of_states_microvolt_per_K": {"300 K": [-475, -282, -130, -48], "600 K": [-615, -418, -233, -79], "900 K": [-553, -476, -284, -105]}, "seebeck_coefficient_by_axis_microvolt_per_K": {"a": {"300 K": [-595, -399, -219, -58], "600 K": [-685, -487, -291, -104], "900 K": [-714, -528, -330, -139]}, "b": {"300 K": [-547, -353, -181, -40], "600 K": [-651, -454, -260, -83], "900 K": [-298, -503, -313, -140]}, "c": {"300 K": [-522, -328, -156, -17], "600 K": [-622, -424, -232, -69], "900 K": [-416, -477, -285, -118]}}, "conductivity_over_relaxation_time_1e18_per_ohm_m_s": {"300 K": [0.036, 0.36, 3.5, 32], "600 K": [0.034, 0.34, 3.3, 31], "900 K": [0.033, 0.31, 3.1, 29]}, "conductivity_over_relaxation_time_by_axis_1e18_per_ohm_m_s": {"a": {"300 K": [0.089, 0.9, 9.1, 89], "600 K": [0.089, 0.89, 8.9, 85], "900 K": [0.087, 0.85, 8.4, 79]}, "b": {"300 K": [0.0054, 0.053, 0.46, 3.3], "600 K": [0.0039, 0.039, 0.37, 2.8], "900 K": [0.0044, 0.033, 0.32, 2.6]}, "c": {"300 K": [0.014, 0.14, 1.1, 4.7], "600 K": [0.008, 0.079, 0.73, 4.2], "900 K": [0.0071, 0.058, 0.55, 3.9]}}, "undoped_seebeck_coefficient_microvolt_per_K": {"600 K": 166, "900 K": 112}, "undoped_seebeck_coefficient_with_scattering_by_density_of_states_microvolt_per_K": {"600 K": 642, "900 K": 440}, "undoped_seebeck_coefficient_by_axis_microvolt_per_K": {"a": {"600 K": -720, "900 K": -488}, "b": {"600 K": 982, "900 K": 704}, "c": {"600 K": 859, "900 K": 634}}, "undoped_conductivity_over_relaxation_time_1e18_per_ohm_m_s": {"600 K": 0.00015, "900 K": 0.011}, "undoped_conductivity_over_relaxation_time_by_axis_1e18_per_ohm_m_s": {"a": {"600 K": 0.00021, "900 K": 0.016}, "b": {"600 K": 0.00011, "900 K": 0.0081}, "c": {"600 K": 0.00013, "900 K": 0.0089}}, "undoped_carriers_of_each_sign_per_cm3": {"600 K": 1800000000000000.0, "900 K": 1.4e+17}, "fermi_level_above_the_conduction_band_bottom_eV": {"300 K": [-0.1, -0.03, 0.03, 0.17], "600 K": [-0.26, -0.15, -0.02, 0.16], "900 K": [-0.45, -0.28, -0.09, 0.14]}, "conductivity_mass_in_electron_masses": {"300 K": [0.78, 0.78, 0.8, 0.87], "600 K": [0.84, 0.84, 0.85, 0.92], "900 K": [0.9, 0.9, 0.91, 0.99]}, "seebeck_mass_in_electron_masses": {"300 K": [2.0, 2.0, 2.3, 1.9], "600 K": [2.1, 2.1, 2.1, 1.8], "900 K": [2.0, 2.0, 2.0, 1.8]}, "highest_power_factor_over_relaxation_time_1e10_W_per_m_K2_s": {"300 K": 19, "600 K": 38, "900 K": 56}, "doping_at_that_power_factor_per_cm3": {"300 K": 3e+20, "600 K": 4e+20, "900 K": 7e+20}, "seebeck_coefficient_at_that_power_factor_microvolt_per_K": {"300 K": -142, "600 K": -166, "900 K": -168}, "gap_of_these_bands_eV": 1.14}, "structure": {"cell": {"a": 3.707, "b": 13.98, "c": 9.779}, "sites": [["Cu", "4c", 0, 0.4616, 0.25], ["In", "4c", 0, 0.74, 0.25], ["Zr", "4a", 0, 0, 0], ["S", "4c", 0, 0.0631, 0.25], ["S", "8f", 0, 0.3756, 0.0522]], "relaxed_in": "r²SCAN", "starting_structure": "a calculated one from the Alexandria database"}, "ground_state": {"method": "r²SCAN", "program": "dft", "energy_above_hull_meV_per_atom": 25, "magnetic_order": "none"}, "notes_on_the_results": {"notes": ["The bands are r²SCAN's, corrected by a fit to HSE06's own levels at 39 k-points. Near the edges the fit misses a point that is left out of it by about 7 meV, on average.", "The bands have a gap of 1.14 eV, against a gap of 0.69 eV in r²SCAN with spin–orbit coupling.", "Within 0.3 eV of their bottom, the conduction bands have minima at Γ (one valley), at the zone-boundary point k = (0, 1, 0.5) (one valley, 0.09 eV higher) and at the zone-boundary point k = (0.5, 0.5, 0) (2 valleys, 0.28 eV higher). Here k is in the reciprocal axes of the conventional cell. Valleys with a barrier of under 15 meV between them count as one. Where two bands cross, the interpolation can make the crossing look like a valley.", "The sums count the calculated bands' states within 1.2 eV of the band edges, with BoltzTraP2's limit on the Fermi function's argument (fd._FD_XMAX) set to 60. For the second set, our script finds the mean squared velocity at each energy in bins of 0.005 meV, on up to eight randomly shifted k-meshes.", "BoltzTraP2 interpolated the bands from 990 k-points that symmetry leaves distinct, and misses further points near the edges by about 2 meV. The crystal's lattice planes lie up to 9.8 Å apart, so each k-point near a band edge was put on a line of 16 across the zone, at right angles to those planes. As a check, the sums were repeated with lines of half as many, and with a Fourier series that is smoother from one line to the next, each time with other random shifts. That changes the given tables of Seebeck coefficients and conductivities by 2% or less, with a coefficient's size taken as at least 86 μV/K and at most 500.", "The undoped crystal's own electrons and holes change the coefficient by 10 μV/K or more up to 10¹⁸ per cm³ at 900 K, and the second set's often at heavier doping and lower temperature too. Those values hang on the gap, and on giving electrons and holes the same relaxation time.", "The undoped values hang on the gap, and the coefficient above all on the assumption that electrons and holes have the same relaxation time. At 600 K they hold only for a perfect crystal, since a real one's defects can outnumber so few carriers. At 300 K so few carriers cross the gap that they aren't given.", "The values without an axis are for grains of all orientations side by side. It can conduct under 5% as well along b and along c as it does at best, so the coefficient there is of little use, and a few carriers of the other sign can set it."]}, "run_times": {"this_property": ["r²SCAN+SOC single point with band energies, 8 runs (12 atoms, 96 k-points): from 12 s (bands at 16 k-points) to 44 s (bands at 89 k-points) on 16 vCPUs (AMD EPYC), summing to 3.0 min.", "Gaussian-process model of a hybrid's correction to the bands, 3 runs: 1 to 2 s each on 4 vCPUs (AMD EPYC), summing to 4 s.", "HSE06+SOC single point with band energies, 2 runs (12 atoms, 20 k-points, light settings): 87 s (bands at 12 k-points) and 2.0 min (bands at 18 k-points) on 16 vCPUs (AMD EPYC).", "r²SCAN+SOC single point with band energies, 6 runs (12 atoms, 96 k-points): from 47 s (bands at 118 k-points) to 5.9 min (bands at 117 k-points) on 16 vCPUs (Intel Xeon), summing to 16 min.", "BoltzTraP2, band interpolation and Boltzmann transport, 3 runs (12 atoms, 9 bands): from 19 s to 35 s (both of those: 990 irreducible k-points) on 4 vCPUs (AMD EPYC), summing to 78 s.", "BoltzTraP2, band interpolation and search for valleys (12 atoms, 9 bands, 292 irreducible k-points): 8 s on 4 vCPUs (AMD EPYC).", "Together these used 6.1 vCPU-hours."]}}